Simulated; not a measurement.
{"formula": "CoO", "space_group": "R-3m", "property": "altermagnetism and spin splitting", "method": {"name": "r²SCAN+U (U = 2.3 eV on Co)", "program": "dft", "known_error": "Its classing of a given order agreed with a second analysis for all 137 antiferromagnets in our tests, so it is as sure as the calculated order and structure."}, "notes": ["In the calculated order, spins are opposed in all of the Co–Co pairs at 3.00 Å and in none at 3.03 Å. The real crystal's pattern can be another.", "The remaining notes are on the crystal's structure and ground state.", "In our tests on oxides, the gap in r²SCAN with a U missed measured ones by 0.5 eV on average, and was about as often too wide as too narrow.", "r²SCAN+U can choose the wrong magnetic order, or give one to a crystal that really has none.", "With a U, an order of the d orbitals can distort a crystal far more than it really does."], "caution": "The crystal's structure or ground state is in some doubt; see the notes after the results.", "structure": {"cell": {"a": 3.025, "c": 7.321}, "sites": [["Co", "3a", 0, 0, 0], ["O", "3b", 0, 0, 0.5]], "relaxed_in": "r²SCAN+U (U = 2.3 eV on Co)", "starting_structure": "a measured one from the Crystallography Open Database"}, "values": {"is_altermagnet": false, "largest_spin_moment_within_a_sphere_μB": 2.59}, "measured": ["Measured on CoO (Fm-3m): ordered moment 3.864 μB (for Co, 100 K, neutron powder diffraction).", "Measured on CoO (Fm-3m): ordered moment 3.8 μB (for Co, bulk).", "Measured on CoO (NaCl type): ordered moment 3.8 μB (for Co, low temperature, type 2 structure, moment 11.5 deg from [001], neutron diffraction)."], "ground_state": {"method": "r²SCAN+U", "program": "dft", "energy_above_hull_meV_per_atom": 0, "magnetic_order": "antiferromagnetic"}, "notes_on_the_results": {"notes": ["It isn't an altermagnet, since a translation takes one spin's atoms to the other's, which makes the two spins' bands the same at every k-point. None of the orders that were searched is one.", "The remaining notes are on the crystal's structure and ground state.", "The crystal's structure is within 0.1 Å of space group Fm-3m.", "The crystal's relaxation began in space group Fm-3m with 2 atoms in the primitive cell, and didn't keep that symmetry.", "The lowest calculated mixture of competing phases rests on the fitted energy of Co, with which that metal's compounds are usually off by 0.1 eV for each of its atoms, and seldom by over 0.3. Alloys and other metal-rich compounds of Co are left out in r²SCAN+U, and one of them might lower the mixture."]}}